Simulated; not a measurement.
{"formula": "K3PaU2As6", "space_group": "C2/m", "property": "electric field gradients and quadrupole couplings", "method": {"name": "r²SCAN+rVV10", "program": "dft", "known_error": "In our tests on 74 crystals, none a known magnet or with a U, 83 quadrupole couplings lay typically 10% from the measured ones, but small ones can be far off, and in four salts with nearly degenerate d orbitals Fe's Mössbauer splittings were mostly 1.6 to 3 times too large."}, "notes": ["The gradients are for atoms at rest. Vzz is the tensor's principal value of largest size. A coupling is the size of eQVzz/h, for the isotope's tabulated quadrupole moment Q (Stone, IAEA, INDC(NDS)-0833, 2021). A site's number counts its element's sites in the structure's order.", "Spin–orbit coupling is left out, which can move the gradients at and beside Pa and U. In our tests it moved some heavy elements' by next to nothing, and Bi's in Bi₂Se₃ by over half.", "The gradients are those of the magnetic state, whose order, uneven filling of the orbitals or slight distortion can give a site a gradient or an asymmetry that the structure's symmetry forbids. Where it makes a site's atoms differ, the largest is given. An NQR line leaves out the hyperfine field of that order, which would split it.", "The remaining notes are on the crystal's structure and ground state.", "Few compounds of Pa have been made, so a missing competing phase is likelier than usual.", "A partly filled 5f shell has several states in r²SCAN, and a calculation can end in one that is up to 0.1 eV per atom above the lowest, with another gap and another ranking of the magnetic orders.", "The ground state's moments on uranium are the spins alone, without the orbital moments that spin–orbit coupling brings. The real moments on uranium, and their order, may be quite different, or they may vanish.", "r²SCAN+rVV10 can choose the wrong magnetic order, or give one to a crystal that really has none."], "caution": "The crystal's structure or ground state is in some doubt; see the notes after the results.", "structure": {"cell": {"a": 7.357, "b": 12.743, "c": 7.897, "beta": 108.09}, "sites": [["K", "2a", 0, 0, 0], ["K", "4g", 0, 0.3334, 0], ["Pa", "2d", 0, 0.5, 0.5], ["U", "4h", 0, 0.1666, 0.5], ["As", "4i", 0.2283, 0, 0.6896], ["As", "8j", 0.2306, 0.3325, 0.6895]], "relaxed_in": "r²SCAN+rVV10", "starting_structure": "a calculated one from the Alexandria database"}, "values": {"sites": {"K1": {"Vzz_1e21_V_per_m2": -1.72, "asymmetry": 0.04, "isotope": "39K", "quadrupole_coupling_size_MHz": 2.51, "highest_NQR_line_MHz": 1.26}, "K2": {"Vzz_1e21_V_per_m2": -1.72, "asymmetry": 0.02, "isotope": "39K", "quadrupole_coupling_size_MHz": 2.5, "highest_NQR_line_MHz": 1.25}, "Pa": {"Vzz_1e21_V_per_m2": null}, "U": {"Vzz_1e21_V_per_m2": null}, "As1": {"Vzz_1e21_V_per_m2": 3.92, "asymmetry": 0.41, "Vzz_axis": "at 55° to its shortest bond (to U)", "isotope": "75As", "quadrupole_coupling_size_MHz": 29.5, "highest_NQR_line_MHz": 15.1}, "As2": {"Vzz_1e21_V_per_m2": 3.93, "asymmetry": 0.4, "Vzz_axis": "at 55° to its shortest bond (to U)", "isotope": "75As", "quadrupole_coupling_size_MHz": 29.6, "highest_NQR_line_MHz": 15.2}}}, "ground_state": {"method": "r²SCAN+rVV10", "program": "dft", "energy_above_hull_meV_per_atom": 26, "magnetic_order": "antiferromagnetic"}, "notes_on_the_results": {"notes": ["In 10²¹ V/m², Vzz comes out as +26.9 (asymmetry 0.00) at Pa and +24.6 (asymmetry 0.00) at U. That isn't given as a value, since the f shell may be partly filled, and this calculation can't be relied on for which of its orbitals are filled.", "By Löwdin's projections, As1's p orbital along the axis of Vzz holds 1.28 electrons, and the two across it 1.27 each on average; As2's p orbital along the axis of Vzz holds 1.28 electrons, and the two across it 1.27 each on average. These counts move charge from anions to cations, so they compare only between sites with like neighbours, and to about 0.03 electron. In our tests an imbalance of under 0.2 electron followed the gradient poorly.", "The remaining notes are on the crystal's structure and ground state.", "At its size, the gap in r²SCAN+rVV10 is typically 20 to 40% too narrow, by our tests, and can be under half the real one."]}, "run_times": {"this_property": ["r²SCAN+rVV10 single point with electric field gradients (12 atoms, 108 k-points, spin-polarised): 3.0 min on 16 vCPUs (Intel Xeon).", "r²SCAN+rVV10 single point (12 atoms, 108 k-points, spin-polarised): 2.4 min on 16 vCPUs (Intel Xeon).", "Together these used 86 vCPU-minutes."]}}